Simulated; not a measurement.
{"formula": "CsRb2Tl3Cl6", "space_group": "C2/m", "property": "refractive index and optical absorption", "method": {"name": "r²SCAN+rVV10 by independent particles, moved to HSE06's gap, without excitons, local fields, phonons or spin–orbit coupling", "program": "dft", "known_error": "In our tests on 54 crystals with direct gaps over 1.2 eV, it missed the refractive index measured below the gap by 3% on average, while Abbe numbers were about a quarter too high, and absorption near the edge was often only half the measured."}, "notes": ["If p, d or f levels of Tl form a band edge, spin–orbit coupling mixes them, which can brighten a weak or forbidden transition, though not one that parity forbids, and can shrink the spread between polarisations.", "The onsets share the error of HSE06's gap. In our tests on ten halides of Tl or Pb, HSE06 without spin–orbit coupling missed the measured gap by 0.3 eV on average, either way.", "In our tests on five halides of Tl or Pb, HSE06's gap with the coupling was 0.4 to 1.0 eV narrower than the measured one.", "Coordinates of k are in the reciprocal axes of the conventional cell.", "The remaining notes are on the crystal's structure and ground state.", "Without spin–orbit coupling, the gap in r²SCAN+rVV10 of a halide of Tl or Pb is typically about 10% too narrow.", "With spin–orbit coupling a gap in r²SCAN+rVV10 is usually too narrow, so it needn't be nearer the real one than the gap without."], "caution": "Some of these results are doubtful; see the notes after them.", "values": {"refractive_index_at_long_wavelengths": 1.79, "electronic_permittivity": 3.21, "refractive_index_at_589_nm": 1.83, "birefringence_at_long_wavelengths": 0.008, "birefringence_at_589_nm": 0.008, "abbe_number": 27, "onset_of_direct_absorption_at_1_per_μm_eV": 4.78, "onset_above_band_gap_eV": 0.43, "onset_of_direct_absorption_at_10_per_μm_eV": 5.28, "direct_absorption_at_589_nm_per_μm": 0, "efficiency_of_an_ideal_solar_cell_0.5_μm_thick_by_direct_absorption_percent": 0.0}, "structure": {"cell": {"a": 19.996, "b": 4.617, "c": 9.203, "beta": 102.21}, "sites": [["Cs", "2a", 0, 0, 0], ["Rb", "4i", 0.3321, 0, 0.6587], ["Tl", "2c", 0, 0, 0.5], ["Tl", "4i", 0.3339, 0, 0.1638], ["Cl", "4i", 0.1663, 0, 0.5935], ["Cl", "4i", 0.1749, 0, 0.0924], ["Cl", "4i", 0.4977, 0, 0.7331]], "relaxed_in": "r²SCAN+rVV10", "starting_structure": "a calculated one from the Alexandria database"}, "ground_state": {"method": "r²SCAN+rVV10", "program": "dft", "energy_above_hull_meV_per_atom": 34, "magnetic_order": "none"}, "notes_on_the_results": {"notes": ["Every transition is moved up by 0.64 eV, which makes the least direct gap 4.50 eV, as in HSE06. The band gap in HSE06 is 4.35 eV, and without phonons nothing is absorbed between the two.", "The transition across r²SCAN+rVV10's least direct gap, at the zone-boundary point k = (1, 0, −0.5), is weak: its Kane energy 2|p|²/m is 0.27 eV, as a mean over polarisations. The first transition at that point whose mean Kane energy is 1 eV or more lies 0.20 eV higher.", "Some polarisation reaches 1 per μm at 4.69 eV, and at 5.10 eV all of them do, a spread of 0.40 eV. The first polarisation lies at 37° from c and the last along b, 90° apart.", "Up to 12 eV, the mean ε₂, smoothed by 0.1 eV, has peaks of 5.8 at 6.5 eV, 2.5 at 9.3 eV and 2.1 at 11.0 eV.", "Spin–orbit coupling, which is left out, narrows the least direct gap by 0.19 eV, and may move the onsets by as much."]}, "run_times": {"this_property": ["HSE06 single point with band energies (12 atoms, 15 k-points, bands at 6 k-points): 49 s on 16 vCPUs (Intel Xeon).", "r²SCAN+rVV10 single point with independent-particle optics (12 atoms, 36 k-points, 125 bands, k·p interpolation between the k-points): 83 s on 4 vCPUs (AMD EPYC).", "r²SCAN+rVV10 single point with independent-particle optics (12 atoms, 36 k-points, 1 k-point for the optics, 34 empty bands): 38 s on 4 vCPUs (AMD EPYC).", "Together these used 21 vCPU-minutes."]}}